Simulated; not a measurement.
{"formula": "Ca5MnS6", "space_group": "C2/m", "property": "band gap", "method": {"name": "HSE06, without phonons or spin–orbit coupling", "program": "dft", "known_error": "In our tests on eight chalcogenides of divalent manganese, HSE06 missed the measured gap by 0.3 eV on average, and was about 1 eV too narrow in the one oxide."}, "notes": ["Whether the gap is direct is judged in the zone of the magnetic cell, which is twice as large as the crystal's primitive cell and folds its bands.", "Excitations within a partly filled d shell can absorb light far below this gap.", "The remaining notes are on the crystal's structure and ground state.", "r²SCAN can choose the wrong magnetic order, or give one to a crystal that really has none."], "values": {"band_gap_eV": 3.33, "gap_type": "indirect", "least_direct_gap_eV": 3.46}, "structure": {"cell": {"a": 6.878, "b": 11.918, "c": 6.876, "beta": 109.46}, "sites": [["Ca", "2a", 0, 0, 0], ["Ca", "4g", 0, 0.333, 0], ["Ca", "4h", 0, 0.1665, 0.5], ["Mn", "2d", 0, 0.5, 0.5], ["S", "4i", 0.2593, 0, 0.7417], ["S", "8j", 0.2425, 0.3387, 0.7438]], "relaxed_in": "r²SCAN", "starting_structure": "a calculated one from the Alexandria database"}, "ground_state": {"method": "r²SCAN", "program": "dft", "energy_above_hull_meV_per_atom": 38, "band_gap_eV": 2.43, "magnetic_order": "antiferromagnetic"}, "run_times": {"this_property": ["HSE06 single point with band energies (24 atoms, 18 k-points, bands at 4 k-points, spin-polarised): 66 s on 16 vCPUs (AMD EPYC)."]}}